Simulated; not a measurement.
{"series": "on several surfaces: B(OiPr)₃ binds at X–H and loses OiPr as iPrOH", "what_changes": "the surface", "about": "These values are gathered from the members' own records, and the series may have further members that aren't given here. A pair of members is compared in the methods that have both. The methods disagree on it if two put it in opposite orders, each by more than any stated margin, and it's otherwise too close to tell if one is within that margin. Signs are counted likewise. A percentage is null where the mean size is within the margin. Agreement between methods doesn't show that they're right.", "quantities": [{"quantity": "the barrier from the lowest earlier minimum on the surface to the saddle, in eV", "methods_and_checks": [{"for": ["Si(100)-(2×1), with one H on each dimer atom"], "about": "Plane-wave PAW DFT on slabs in VASP 6.6.1, with no zero-point terms. A learned potential proposed the structures, r²SCAN+rVV10 converged them, and any other method is a single point on those. This sort of step hasn't been checked against measurements. Where 17 of our saddles' energies from the gas were set against experiments, mostly for small molecules on silicon and metals, r²SCAN+rVV10 was off by 0.38 eV on average (70% of their mean size), and too low in 16. On the same structures the error was 0.30 eV (55%) in rev-vdW-DF2, 0.28 eV (51%) in RPBE. These checks, and any counts of repeated searches, are from calculations in our DFT code, another code. On our DFT code's structures for 81 cases, VASP's barriers and energies differed from that code's by a mean 0.016 eV in r²SCAN+rVV10 (1.4% of their mean size), by 0.009 eV or less in HSE06-D3(BJ) and RPBE (under 1%), and by 0.031 eV in rev-vdW-DF2 (3%). In the 38 quickest of 64 cases that were repeated whole, r²SCAN+rVV10's values differed by a median 0.013 eV (1%). But three of those searches ended with another path or site, and had values up to fourfold, or 1.5 eV, apart. RPBE has no dispersion term, so can put a state that dispersion binds, as it does a large adsorbed molecule, far too high. The methods' agreement is therefore also counted without it. A value “on a cluster” is a hybrid's on the slab, corrected to the named method on a cluster that is cut from it, and so isn't independent of that hybrid's."}, {"for": ["hydroxylated α-Al₂O₃(0001), with 15.3 bridging OH per nm²"], "about": "Plane-wave PAW DFT on slabs in VASP 6.6.1, with no zero-point terms. A learned potential proposed the structures, r²SCAN+rVV10 converged them, and any other method is a single point on those. This sort of step missed our check against measurements. Against 4 measured apparent activation energies, of silanes with silica's OH and of water with Al–CH₃, with zero-point terms added, r²SCAN+rVV10 was off by 0.27 eV on average (31% of their mean size), and too low in 2. On the same structures the error was 0.26 eV (30%) in HSE06-D3(BJ), 0.28 eV (33%) in rev-vdW-DF2, 0.48 eV (56%) in RPBE. Of 5 differences over 0.3 eV between those cases, r²SCAN+rVV10 had the right sign in 3, and was off by 0.45 eV (55%) on average. One reference was measured in supercritical CO₂, and one is our slope through two measured rates. No barrier of a metal precursor, or on a nitride, was checked. As a rough test of energies, one molecule's ligand exchanges in r²SCAN+rVV10 released this share of a whole cycle's measured heat, which includes the film's condensation: 72% for Al₂O₃. These checks, and any counts of repeated searches, are from calculations in our DFT code, another code. On our DFT code's structures for 81 cases, VASP's barriers and energies differed from that code's by a mean 0.016 eV in r²SCAN+rVV10 (1.4% of their mean size), by 0.009 eV or less in HSE06-D3(BJ) and RPBE (under 1%), and by 0.031 eV in rev-vdW-DF2 (3%). In the 38 quickest of 64 cases that were repeated whole, r²SCAN+rVV10's values differed by a median 0.013 eV (1%). But three of those searches ended with another path or site, and had values up to fourfold, or 1.5 eV, apart. RPBE has no dispersion term, so can put a state that dispersion binds, as it does a large adsorbed molecule, far too high. The methods' agreement is therefore also counted without it."}, {"for": ["α-cristobalite SiO₂(101) with 4.9 single silanols per nm²", "β-Si₃N₄(0001) with 6.0 NH₂ and 6.0 NH per nm²"], "about": "Plane-wave PAW DFT on slabs in VASP 6.6.1, with no zero-point terms. A learned potential proposed the structures, r²SCAN+rVV10 converged them, and any other method is a single point on those. This sort of step missed our check against measurements. Against 4 measured apparent activation energies, of silanes with silica's OH and of water with Al–CH₃, with zero-point terms added, r²SCAN+rVV10 was off by 0.27 eV on average (31% of their mean size), and too low in 2. On the same structures the error was 0.26 eV (30%) in HSE06-D3(BJ), 0.28 eV (33%) in rev-vdW-DF2, 0.48 eV (56%) in RPBE. Of 5 differences over 0.3 eV between those cases, r²SCAN+rVV10 had the right sign in 3, and was off by 0.45 eV (55%) on average. One reference was measured in supercritical CO₂, and one is our slope through two measured rates. No barrier of a metal precursor, or on a nitride, was checked. As a rough test of energies, one molecule's ligand exchanges in r²SCAN+rVV10 released this share of a whole cycle's measured heat, which includes the film's condensation: 72% for Al₂O₃. These checks, and any counts of repeated searches, are from calculations in our DFT code, another code. On our DFT code's structures for 81 cases, VASP's barriers and energies differed from that code's by a mean 0.016 eV in r²SCAN+rVV10 (1.4% of their mean size), by 0.009 eV or less in HSE06-D3(BJ) and RPBE (under 1%), and by 0.031 eV in rev-vdW-DF2 (3%). In the 38 quickest of 64 cases that were repeated whole, r²SCAN+rVV10's values differed by a median 0.013 eV (1%). But three of those searches ended with another path or site, and had values up to fourfold, or 1.5 eV, apart. RPBE has no dispersion term, so can put a state that dispersion binds, as it does a large adsorbed molecule, far too high. The methods' agreement is therefore also counted without it. A value “on a cluster” is a hybrid's on the slab, corrected to the named method on a cluster that is cut from it, and so isn't independent of that hybrid's."}], "members": [{"member": "Si(100)-(2×1), with one H on each dimer atom", "r²SCAN+rVV10": 2.07, "HSE06-D3(BJ)": 2.01, "rev-vdW-DF2": 1.98, "RPBE": 2.25, "ωB97M-V on a cluster": 2.19}, {"member": "hydroxylated α-Al₂O₃(0001), with 15.3 bridging OH per nm²", "note": "Its value was withheld."}, {"member": "α-cristobalite SiO₂(101) with 4.9 single silanols per nm²", "r²SCAN+rVV10": 0.96, "HSE06-D3(BJ)": 1.0, "rev-vdW-DF2": 0.85, "RPBE": 1.32, "ωB97M-V on a cluster": 1.06}, {"member": "β-Si₃N₄(0001) with 6.0 NH₂ and 6.0 NH per nm²", "note": "Its own record lists a doubt.", "r²SCAN+rVV10": 1.42, "HSE06-D3(BJ)": 1.46, "rev-vdW-DF2": 1.39, "RPBE": 2.04, "ωB97M-V on a cluster": 1.51}], "agreement": {"margin": 0.03, "all methods but RPBE and ωB97M-V on a cluster": {"on_each_member's_sign": {"agree": 3, "disagree": 0}, "on_each_pair's_order": {"agree": 3, "disagree": 0}}, "all methods": {"on_each_member's_sign": {"agree": 3, "disagree": 0}, "on_each_pair's_order": {"agree": 3, "disagree": 0}}, "HSE06-D3(BJ) against r²SCAN+rVV10": {"on_each_member's_sign": {"agree": 3, "disagree": 0}, "on_each_pair's_order": {"agree": 3, "disagree": 0}, "mean_difference": 0.00667, "mean_absolute_difference_as_percent_of_the_mean_size": 3.1, "mean_absolute_difference_in_changes_between_members_as_percent_of_their_mean_size": 9.0}, "rev-vdW-DF2 against r²SCAN+rVV10": {"on_each_member's_sign": {"agree": 3, "disagree": 0}, "on_each_pair's_order": {"agree": 3, "disagree": 0}, "mean_difference": -0.0767, "mean_absolute_difference_as_percent_of_the_mean_size": 5.2, "mean_absolute_difference_in_changes_between_members_as_percent_of_their_mean_size": 7.2}, "RPBE against r²SCAN+rVV10": {"on_each_member's_sign": {"agree": 3, "disagree": 0}, "on_each_pair's_order": {"agree": 3, "disagree": 0}, "mean_difference": 0.387, "mean_absolute_difference_as_percent_of_the_mean_size": 26.1, "mean_absolute_difference_in_changes_between_members_as_percent_of_their_mean_size": 39.6}, "ωB97M-V on a cluster against r²SCAN+rVV10": {"on_each_member's_sign": {"agree": 3, "disagree": 0}, "on_each_pair's_order": {"agree": 3, "disagree": 0}, "mean_difference": 0.103, "mean_absolute_difference_as_percent_of_the_mean_size": 7.0, "mean_absolute_difference_in_changes_between_members_as_percent_of_their_mean_size": 2.7}}}, {"quantity": "the largest rise on the whole way from the reactants to the products, any desorption included, in eV", "methods_and_checks": [{"for": ["Si(100)-(2×1), with one H on each dimer atom"], "about": "Plane-wave PAW DFT on slabs in VASP 6.6.1, with no zero-point terms. A learned potential proposed the structures, r²SCAN+rVV10 converged them, and any other method is a single point on those. This sort of step hasn't been checked against measurements. Where 17 of our saddles' energies from the gas were set against experiments, mostly for small molecules on silicon and metals, r²SCAN+rVV10 was off by 0.38 eV on average (70% of their mean size), and too low in 16. On the same structures the error was 0.30 eV (55%) in rev-vdW-DF2, 0.28 eV (51%) in RPBE. These checks, and any counts of repeated searches, are from calculations in our DFT code, another code. On our DFT code's structures for 81 cases, VASP's barriers and energies differed from that code's by a mean 0.016 eV in r²SCAN+rVV10 (1.4% of their mean size), by 0.009 eV or less in HSE06-D3(BJ) and RPBE (under 1%), and by 0.031 eV in rev-vdW-DF2 (3%). In the 38 quickest of 64 cases that were repeated whole, r²SCAN+rVV10's values differed by a median 0.013 eV (1%). But three of those searches ended with another path or site, and had values up to fourfold, or 1.5 eV, apart. RPBE has no dispersion term, so can put a state that dispersion binds, as it does a large adsorbed molecule, far too high. The methods' agreement is therefore also counted without it. A value “on a cluster” is a hybrid's on the slab, corrected to the named method on a cluster that is cut from it, and so isn't independent of that hybrid's."}, {"for": ["hydroxylated α-Al₂O₃(0001), with 15.3 bridging OH per nm²"], "about": "Plane-wave PAW DFT on slabs in VASP 6.6.1, with no zero-point terms. A learned potential proposed the structures, r²SCAN+rVV10 converged them, and any other method is a single point on those. This sort of step missed our check against measurements. Against 4 measured apparent activation energies, of silanes with silica's OH and of water with Al–CH₃, with zero-point terms added, r²SCAN+rVV10 was off by 0.27 eV on average (31% of their mean size), and too low in 2. On the same structures the error was 0.26 eV (30%) in HSE06-D3(BJ), 0.28 eV (33%) in rev-vdW-DF2, 0.48 eV (56%) in RPBE. Of 5 differences over 0.3 eV between those cases, r²SCAN+rVV10 had the right sign in 3, and was off by 0.45 eV (55%) on average. One reference was measured in supercritical CO₂, and one is our slope through two measured rates. No barrier of a metal precursor, or on a nitride, was checked. As a rough test of energies, one molecule's ligand exchanges in r²SCAN+rVV10 released this share of a whole cycle's measured heat, which includes the film's condensation: 72% for Al₂O₃. These checks, and any counts of repeated searches, are from calculations in our DFT code, another code. On our DFT code's structures for 81 cases, VASP's barriers and energies differed from that code's by a mean 0.016 eV in r²SCAN+rVV10 (1.4% of their mean size), by 0.009 eV or less in HSE06-D3(BJ) and RPBE (under 1%), and by 0.031 eV in rev-vdW-DF2 (3%). In the 38 quickest of 64 cases that were repeated whole, r²SCAN+rVV10's values differed by a median 0.013 eV (1%). But three of those searches ended with another path or site, and had values up to fourfold, or 1.5 eV, apart. RPBE has no dispersion term, so can put a state that dispersion binds, as it does a large adsorbed molecule, far too high. The methods' agreement is therefore also counted without it."}, {"for": ["α-cristobalite SiO₂(101) with 4.9 single silanols per nm²", "β-Si₃N₄(0001) with 6.0 NH₂ and 6.0 NH per nm²"], "about": "Plane-wave PAW DFT on slabs in VASP 6.6.1, with no zero-point terms. A learned potential proposed the structures, r²SCAN+rVV10 converged them, and any other method is a single point on those. This sort of step missed our check against measurements. Against 4 measured apparent activation energies, of silanes with silica's OH and of water with Al–CH₃, with zero-point terms added, r²SCAN+rVV10 was off by 0.27 eV on average (31% of their mean size), and too low in 2. On the same structures the error was 0.26 eV (30%) in HSE06-D3(BJ), 0.28 eV (33%) in rev-vdW-DF2, 0.48 eV (56%) in RPBE. Of 5 differences over 0.3 eV between those cases, r²SCAN+rVV10 had the right sign in 3, and was off by 0.45 eV (55%) on average. One reference was measured in supercritical CO₂, and one is our slope through two measured rates. No barrier of a metal precursor, or on a nitride, was checked. As a rough test of energies, one molecule's ligand exchanges in r²SCAN+rVV10 released this share of a whole cycle's measured heat, which includes the film's condensation: 72% for Al₂O₃. These checks, and any counts of repeated searches, are from calculations in our DFT code, another code. On our DFT code's structures for 81 cases, VASP's barriers and energies differed from that code's by a mean 0.016 eV in r²SCAN+rVV10 (1.4% of their mean size), by 0.009 eV or less in HSE06-D3(BJ) and RPBE (under 1%), and by 0.031 eV in rev-vdW-DF2 (3%). In the 38 quickest of 64 cases that were repeated whole, r²SCAN+rVV10's values differed by a median 0.013 eV (1%). But three of those searches ended with another path or site, and had values up to fourfold, or 1.5 eV, apart. RPBE has no dispersion term, so can put a state that dispersion binds, as it does a large adsorbed molecule, far too high. The methods' agreement is therefore also counted without it. A value “on a cluster” is a hybrid's on the slab, corrected to the named method on a cluster that is cut from it, and so isn't independent of that hybrid's."}], "members": [{"member": "Si(100)-(2×1), with one H on each dimer atom", "r²SCAN+rVV10": 2.07, "HSE06-D3(BJ)": 2.01, "rev-vdW-DF2": 1.98, "RPBE": 2.68, "ωB97M-V on a cluster": 2.19}, {"member": "hydroxylated α-Al₂O₃(0001), with 15.3 bridging OH per nm²", "note": "Its value was withheld."}, {"member": "α-cristobalite SiO₂(101) with 4.9 single silanols per nm²", "r²SCAN+rVV10": 0.96, "HSE06-D3(BJ)": 1.0, "rev-vdW-DF2": 0.85, "RPBE": 1.72, "ωB97M-V on a cluster": 1.06}, {"member": "β-Si₃N₄(0001) with 6.0 NH₂ and 6.0 NH per nm²", "note": "Its own record lists a doubt.", "r²SCAN+rVV10": 1.42, "HSE06-D3(BJ)": 1.46, "rev-vdW-DF2": 1.39, "RPBE": 2.52, "ωB97M-V on a cluster": 1.51}], "agreement": {"margin": 0.03, "all methods but RPBE and ωB97M-V on a cluster": {"on_each_member's_sign": {"agree": 3, "disagree": 0}, "on_each_pair's_order": {"agree": 3, "disagree": 0}}, "all methods": {"on_each_member's_sign": {"agree": 3, "disagree": 0}, "on_each_pair's_order": {"agree": 3, "disagree": 0}}, "HSE06-D3(BJ) against r²SCAN+rVV10": {"on_each_member's_sign": {"agree": 3, "disagree": 0}, "on_each_pair's_order": {"agree": 3, "disagree": 0}, "mean_difference": 0.00667, "mean_absolute_difference_as_percent_of_the_mean_size": 3.1, "mean_absolute_difference_in_changes_between_members_as_percent_of_their_mean_size": 9.0}, "rev-vdW-DF2 against r²SCAN+rVV10": {"on_each_member's_sign": {"agree": 3, "disagree": 0}, "on_each_pair's_order": {"agree": 3, "disagree": 0}, "mean_difference": -0.0767, "mean_absolute_difference_as_percent_of_the_mean_size": 5.2, "mean_absolute_difference_in_changes_between_members_as_percent_of_their_mean_size": 7.2}, "RPBE against r²SCAN+rVV10": {"on_each_member's_sign": {"agree": 3, "disagree": 0}, "on_each_pair's_order": {"agree": 3, "disagree": 0}, "mean_difference": 0.823, "mean_absolute_difference_as_percent_of_the_mean_size": 55.5, "mean_absolute_difference_in_changes_between_members_as_percent_of_their_mean_size": 44.1}, "ωB97M-V on a cluster against r²SCAN+rVV10": {"on_each_member's_sign": {"agree": 3, "disagree": 0}, "on_each_pair's_order": {"agree": 3, "disagree": 0}, "mean_difference": 0.103, "mean_absolute_difference_as_percent_of_the_mean_size": 7.0, "mean_absolute_difference_in_changes_between_members_as_percent_of_their_mean_size": 2.7}}}, {"quantity": "the saddle's energy from the gas, in eV", "methods_and_checks": [{"for": ["Si(100)-(2×1), with one H on each dimer atom"], "about": "Plane-wave PAW DFT on slabs in VASP 6.6.1, with no zero-point terms. A learned potential proposed the structures, r²SCAN+rVV10 converged them, and any other method is a single point on those. This sort of step hasn't been checked against measurements. Where 17 of our saddles' energies from the gas were set against experiments, mostly for small molecules on silicon and metals, r²SCAN+rVV10 was off by 0.38 eV on average (70% of their mean size), and too low in 16. On the same structures the error was 0.30 eV (55%) in rev-vdW-DF2, 0.28 eV (51%) in RPBE. These checks, and any counts of repeated searches, are from calculations in our DFT code, another code. On our DFT code's structures for 81 cases, VASP's barriers and energies differed from that code's by a mean 0.016 eV in r²SCAN+rVV10 (1.4% of their mean size), by 0.009 eV or less in HSE06-D3(BJ) and RPBE (under 1%), and by 0.031 eV in rev-vdW-DF2 (3%). In the 38 quickest of 64 cases that were repeated whole, r²SCAN+rVV10's values differed by a median 0.013 eV (1%). But three of those searches ended with another path or site, and had values up to fourfold, or 1.5 eV, apart. RPBE has no dispersion term, so can put a state that dispersion binds, as it does a large adsorbed molecule, far too high. The methods' agreement is therefore also counted without it. A value “on a cluster” is a hybrid's on the slab, corrected to the named method on a cluster that is cut from it, and so isn't independent of that hybrid's."}, {"for": ["hydroxylated α-Al₂O₃(0001), with 15.3 bridging OH per nm²"], "about": "Plane-wave PAW DFT on slabs in VASP 6.6.1, with no zero-point terms. A learned potential proposed the structures, r²SCAN+rVV10 converged them, and any other method is a single point on those. This sort of step missed our check against measurements. Against 4 measured apparent activation energies, of silanes with silica's OH and of water with Al–CH₃, with zero-point terms added, r²SCAN+rVV10 was off by 0.27 eV on average (31% of their mean size), and too low in 2. On the same structures the error was 0.26 eV (30%) in HSE06-D3(BJ), 0.28 eV (33%) in rev-vdW-DF2, 0.48 eV (56%) in RPBE. Of 5 differences over 0.3 eV between those cases, r²SCAN+rVV10 had the right sign in 3, and was off by 0.45 eV (55%) on average. One reference was measured in supercritical CO₂, and one is our slope through two measured rates. No barrier of a metal precursor, or on a nitride, was checked. As a rough test of energies, one molecule's ligand exchanges in r²SCAN+rVV10 released this share of a whole cycle's measured heat, which includes the film's condensation: 72% for Al₂O₃. These checks, and any counts of repeated searches, are from calculations in our DFT code, another code. On our DFT code's structures for 81 cases, VASP's barriers and energies differed from that code's by a mean 0.016 eV in r²SCAN+rVV10 (1.4% of their mean size), by 0.009 eV or less in HSE06-D3(BJ) and RPBE (under 1%), and by 0.031 eV in rev-vdW-DF2 (3%). In the 38 quickest of 64 cases that were repeated whole, r²SCAN+rVV10's values differed by a median 0.013 eV (1%). But three of those searches ended with another path or site, and had values up to fourfold, or 1.5 eV, apart. RPBE has no dispersion term, so can put a state that dispersion binds, as it does a large adsorbed molecule, far too high. The methods' agreement is therefore also counted without it."}, {"for": ["α-cristobalite SiO₂(101) with 4.9 single silanols per nm²", "β-Si₃N₄(0001) with 6.0 NH₂ and 6.0 NH per nm²"], "about": "Plane-wave PAW DFT on slabs in VASP 6.6.1, with no zero-point terms. A learned potential proposed the structures, r²SCAN+rVV10 converged them, and any other method is a single point on those. This sort of step missed our check against measurements. Against 4 measured apparent activation energies, of silanes with silica's OH and of water with Al–CH₃, with zero-point terms added, r²SCAN+rVV10 was off by 0.27 eV on average (31% of their mean size), and too low in 2. On the same structures the error was 0.26 eV (30%) in HSE06-D3(BJ), 0.28 eV (33%) in rev-vdW-DF2, 0.48 eV (56%) in RPBE. Of 5 differences over 0.3 eV between those cases, r²SCAN+rVV10 had the right sign in 3, and was off by 0.45 eV (55%) on average. One reference was measured in supercritical CO₂, and one is our slope through two measured rates. No barrier of a metal precursor, or on a nitride, was checked. As a rough test of energies, one molecule's ligand exchanges in r²SCAN+rVV10 released this share of a whole cycle's measured heat, which includes the film's condensation: 72% for Al₂O₃. These checks, and any counts of repeated searches, are from calculations in our DFT code, another code. On our DFT code's structures for 81 cases, VASP's barriers and energies differed from that code's by a mean 0.016 eV in r²SCAN+rVV10 (1.4% of their mean size), by 0.009 eV or less in HSE06-D3(BJ) and RPBE (under 1%), and by 0.031 eV in rev-vdW-DF2 (3%). In the 38 quickest of 64 cases that were repeated whole, r²SCAN+rVV10's values differed by a median 0.013 eV (1%). But three of those searches ended with another path or site, and had values up to fourfold, or 1.5 eV, apart. RPBE has no dispersion term, so can put a state that dispersion binds, as it does a large adsorbed molecule, far too high. The methods' agreement is therefore also counted without it. A value “on a cluster” is a hybrid's on the slab, corrected to the named method on a cluster that is cut from it, and so isn't independent of that hybrid's."}], "members": [{"member": "Si(100)-(2×1), with one H on each dimer atom", "r²SCAN+rVV10": 1.49, "HSE06-D3(BJ)": 1.31, "rev-vdW-DF2": 1.37, "RPBE": 2.68, "ωB97M-V on a cluster": 1.52}, {"member": "hydroxylated α-Al₂O₃(0001), with 15.3 bridging OH per nm²", "note": "Its value was withheld."}, {"member": "α-cristobalite SiO₂(101) with 4.9 single silanols per nm²", "r²SCAN+rVV10": -0.11, "HSE06-D3(BJ)": -0.03, "rev-vdW-DF2": -0.09, "RPBE": 1.72, "ωB97M-V on a cluster": 0.03}, {"member": "β-Si₃N₄(0001) with 6.0 NH₂ and 6.0 NH per nm²", "note": "Its own record lists a doubt.", "r²SCAN+rVV10": 0.62, "HSE06-D3(BJ)": 0.64, "rev-vdW-DF2": 0.68, "RPBE": 2.52, "ωB97M-V on a cluster": 0.7}], "agreement": {"margin": 0.03, "all methods but RPBE and ωB97M-V on a cluster": {"on_each_member's_sign": {"agree": 2, "disagree": 0, "too_close_to_tell": 1}, "on_each_pair's_order": {"agree": 3, "disagree": 0}}, "all methods": {"on_each_member's_sign": {"agree": 2, "disagree": 1}, "on_each_pair's_order": {"agree": 3, "disagree": 0}}, "HSE06-D3(BJ) against r²SCAN+rVV10": {"on_each_member's_sign": {"agree": 2, "disagree": 0, "too_close_to_tell": 1}, "on_each_pair's_order": {"agree": 3, "disagree": 0}, "mean_difference": -0.0267, "mean_absolute_difference_as_percent_of_the_mean_size": 12.6, "mean_absolute_difference_in_changes_between_members_as_percent_of_their_mean_size": 16.2}, "rev-vdW-DF2 against r²SCAN+rVV10": {"on_each_member's_sign": {"agree": 3, "disagree": 0}, "on_each_pair's_order": {"agree": 3, "disagree": 0}, "mean_difference": -0.0133, "mean_absolute_difference_as_percent_of_the_mean_size": 9.0, "mean_absolute_difference_in_changes_between_members_as_percent_of_their_mean_size": 11.2}, "RPBE against r²SCAN+rVV10": {"on_each_member's_sign": {"agree": 2, "disagree": 1}, "on_each_pair's_order": {"agree": 3, "disagree": 0}, "mean_difference": 1.64, "mean_absolute_difference_as_percent_of_the_mean_size": 221.6, "mean_absolute_difference_in_changes_between_members_as_percent_of_their_mean_size": 44.4}, "ωB97M-V on a cluster against r²SCAN+rVV10": {"on_each_member's_sign": {"agree": 2, "disagree": 0, "too_close_to_tell": 1}, "on_each_pair's_order": {"agree": 3, "disagree": 0}, "mean_difference": 0.0833, "mean_absolute_difference_as_percent_of_the_mean_size": 11.3, "mean_absolute_difference_in_changes_between_members_as_percent_of_their_mean_size": 6.9}}}, {"quantity": "the adsorption energy, in eV", "methods_and_checks": [{"for": ["Si(100)-(2×1), with one H on each dimer atom"], "about": "Plane-wave PAW DFT on slabs in VASP 6.6.1, with no zero-point terms. A learned potential proposed the structures, r²SCAN+rVV10 converged them, and any other method is a single point on those. This sort of step hasn't been checked against measurements. Where 17 of our saddles' energies from the gas were set against experiments, mostly for small molecules on silicon and metals, r²SCAN+rVV10 was off by 0.38 eV on average (70% of their mean size), and too low in 16. On the same structures the error was 0.30 eV (55%) in rev-vdW-DF2, 0.28 eV (51%) in RPBE. These checks, and any counts of repeated searches, are from calculations in our DFT code, another code. On our DFT code's structures for 81 cases, VASP's barriers and energies differed from that code's by a mean 0.016 eV in r²SCAN+rVV10 (1.4% of their mean size), by 0.009 eV or less in HSE06-D3(BJ) and RPBE (under 1%), and by 0.031 eV in rev-vdW-DF2 (3%). In the 38 quickest of 64 cases that were repeated whole, r²SCAN+rVV10's values differed by a median 0.013 eV (1%). But three of those searches ended with another path or site, and had values up to fourfold, or 1.5 eV, apart. RPBE has no dispersion term, so can put a state that dispersion binds, as it does a large adsorbed molecule, far too high. The methods' agreement is therefore also counted without it. A value “on a cluster” is a hybrid's on the slab, corrected to the named method on a cluster that is cut from it, and so isn't independent of that hybrid's."}, {"for": ["hydroxylated α-Al₂O₃(0001), with 15.3 bridging OH per nm²"], "about": "Plane-wave PAW DFT on slabs in VASP 6.6.1, with no zero-point terms. A learned potential proposed the structures, r²SCAN+rVV10 converged them, and any other method is a single point on those. This sort of step missed our check against measurements. Against 4 measured apparent activation energies, of silanes with silica's OH and of water with Al–CH₃, with zero-point terms added, r²SCAN+rVV10 was off by 0.27 eV on average (31% of their mean size), and too low in 2. On the same structures the error was 0.26 eV (30%) in HSE06-D3(BJ), 0.28 eV (33%) in rev-vdW-DF2, 0.48 eV (56%) in RPBE. Of 5 differences over 0.3 eV between those cases, r²SCAN+rVV10 had the right sign in 3, and was off by 0.45 eV (55%) on average. One reference was measured in supercritical CO₂, and one is our slope through two measured rates. No barrier of a metal precursor, or on a nitride, was checked. As a rough test of energies, one molecule's ligand exchanges in r²SCAN+rVV10 released this share of a whole cycle's measured heat, which includes the film's condensation: 72% for Al₂O₃. These checks, and any counts of repeated searches, are from calculations in our DFT code, another code. On our DFT code's structures for 81 cases, VASP's barriers and energies differed from that code's by a mean 0.016 eV in r²SCAN+rVV10 (1.4% of their mean size), by 0.009 eV or less in HSE06-D3(BJ) and RPBE (under 1%), and by 0.031 eV in rev-vdW-DF2 (3%). In the 38 quickest of 64 cases that were repeated whole, r²SCAN+rVV10's values differed by a median 0.013 eV (1%). But three of those searches ended with another path or site, and had values up to fourfold, or 1.5 eV, apart. RPBE has no dispersion term, so can put a state that dispersion binds, as it does a large adsorbed molecule, far too high. The methods' agreement is therefore also counted without it."}, {"for": ["α-cristobalite SiO₂(101) with 4.9 single silanols per nm²", "β-Si₃N₄(0001) with 6.0 NH₂ and 6.0 NH per nm²"], "about": "Plane-wave PAW DFT on slabs in VASP 6.6.1, with no zero-point terms. A learned potential proposed the structures, r²SCAN+rVV10 converged them, and any other method is a single point on those. This sort of step missed our check against measurements. Against 4 measured apparent activation energies, of silanes with silica's OH and of water with Al–CH₃, with zero-point terms added, r²SCAN+rVV10 was off by 0.27 eV on average (31% of their mean size), and too low in 2. On the same structures the error was 0.26 eV (30%) in HSE06-D3(BJ), 0.28 eV (33%) in rev-vdW-DF2, 0.48 eV (56%) in RPBE. Of 5 differences over 0.3 eV between those cases, r²SCAN+rVV10 had the right sign in 3, and was off by 0.45 eV (55%) on average. One reference was measured in supercritical CO₂, and one is our slope through two measured rates. No barrier of a metal precursor, or on a nitride, was checked. As a rough test of energies, one molecule's ligand exchanges in r²SCAN+rVV10 released this share of a whole cycle's measured heat, which includes the film's condensation: 72% for Al₂O₃. These checks, and any counts of repeated searches, are from calculations in our DFT code, another code. On our DFT code's structures for 81 cases, VASP's barriers and energies differed from that code's by a mean 0.016 eV in r²SCAN+rVV10 (1.4% of their mean size), by 0.009 eV or less in HSE06-D3(BJ) and RPBE (under 1%), and by 0.031 eV in rev-vdW-DF2 (3%). In the 38 quickest of 64 cases that were repeated whole, r²SCAN+rVV10's values differed by a median 0.013 eV (1%). But three of those searches ended with another path or site, and had values up to fourfold, or 1.5 eV, apart. RPBE has no dispersion term, so can put a state that dispersion binds, as it does a large adsorbed molecule, far too high. The methods' agreement is therefore also counted without it. A value “on a cluster” is a hybrid's on the slab, corrected to the named method on a cluster that is cut from it, and so isn't independent of that hybrid's."}], "members": [{"member": "Si(100)-(2×1), with one H on each dimer atom", "r²SCAN+rVV10": -0.58, "HSE06-D3(BJ)": -0.69, "rev-vdW-DF2": -0.61, "RPBE": 0.43, "ωB97M-V on a cluster": -0.68}, {"member": "hydroxylated α-Al₂O₃(0001), with 15.3 bridging OH per nm²", "note": "Its own record lists a doubt.", "r²SCAN+rVV10": -0.98, "HSE06-D3(BJ)": -1.01, "rev-vdW-DF2": -0.85, "RPBE": 0.7}, {"member": "α-cristobalite SiO₂(101) with 4.9 single silanols per nm²", "r²SCAN+rVV10": -1.08, "HSE06-D3(BJ)": -1.03, "rev-vdW-DF2": -0.94, "RPBE": 0.4, "ωB97M-V on a cluster": -1.03}, {"member": "β-Si₃N₄(0001) with 6.0 NH₂ and 6.0 NH per nm²", "note": "Its own record lists a doubt.", "r²SCAN+rVV10": -0.8, "HSE06-D3(BJ)": -0.82, "rev-vdW-DF2": -0.71, "RPBE": 0.48, "ωB97M-V on a cluster": -0.81}], "agreement": {"margin": 0.03, "all methods but RPBE and ωB97M-V on a cluster": {"on_each_member's_sign": {"agree": 4, "disagree": 0}, "on_each_pair's_order": {"agree": 5, "disagree": 0, "too_close_to_tell": 1}}, "all methods": {"on_each_member's_sign": {"agree": 0, "disagree": 4}, "on_each_pair's_order": {"agree": 1, "disagree": 3, "too_close_to_tell": 2}}, "HSE06-D3(BJ) against r²SCAN+rVV10": {"on_each_member's_sign": {"agree": 4, "disagree": 0}, "on_each_pair's_order": {"agree": 5, "disagree": 0, "too_close_to_tell": 1}, "mean_difference": -0.0275, "mean_absolute_difference_as_percent_of_the_mean_size": 6.1, "mean_absolute_difference_in_changes_between_members_as_percent_of_their_mean_size": 29.2}, "rev-vdW-DF2 against r²SCAN+rVV10": {"on_each_member's_sign": {"agree": 4, "disagree": 0}, "on_each_pair's_order": {"agree": 6, "disagree": 0}, "mean_difference": 0.0825, "mean_absolute_difference_as_percent_of_the_mean_size": 11.3, "mean_absolute_difference_in_changes_between_members_as_percent_of_their_mean_size": 32.7}, "RPBE against r²SCAN+rVV10": {"on_each_member's_sign": {"agree": 0, "disagree": 4}, "on_each_pair's_order": {"agree": 2, "disagree": 3, "too_close_to_tell": 1}, "mean_difference": 1.36, "mean_absolute_difference_as_percent_of_the_mean_size": 158.4, "mean_absolute_difference_in_changes_between_members_as_percent_of_their_mean_size": 131.5}, "ωB97M-V on a cluster against r²SCAN+rVV10": {"on_each_member's_sign": {"agree": 3, "disagree": 0}, "on_each_pair's_order": {"agree": 3, "disagree": 0}, "mean_difference": -0.02, "mean_absolute_difference_as_percent_of_the_mean_size": 6.5, "mean_absolute_difference_in_changes_between_members_as_percent_of_their_mean_size": 30.0}}}, {"quantity": "the reaction energy, in eV", "methods_and_checks": [{"for": ["Si(100)-(2×1), with one H on each dimer atom"], "about": "Plane-wave PAW DFT on slabs in VASP 6.6.1, with no zero-point terms. A learned potential proposed the structures, r²SCAN+rVV10 converged them, and any other method is a single point on those. This sort of step hasn't been checked against measurements. Where 17 of our saddles' energies from the gas were set against experiments, mostly for small molecules on silicon and metals, r²SCAN+rVV10 was off by 0.38 eV on average (70% of their mean size), and too low in 16. On the same structures the error was 0.30 eV (55%) in rev-vdW-DF2, 0.28 eV (51%) in RPBE. These checks, and any counts of repeated searches, are from calculations in our DFT code, another code. On our DFT code's structures for 81 cases, VASP's barriers and energies differed from that code's by a mean 0.016 eV in r²SCAN+rVV10 (1.4% of their mean size), by 0.009 eV or less in HSE06-D3(BJ) and RPBE (under 1%), and by 0.031 eV in rev-vdW-DF2 (3%). In the 38 quickest of 64 cases that were repeated whole, r²SCAN+rVV10's values differed by a median 0.013 eV (1%). But three of those searches ended with another path or site, and had values up to fourfold, or 1.5 eV, apart. RPBE has no dispersion term, so can put a state that dispersion binds, as it does a large adsorbed molecule, far too high. The methods' agreement is therefore also counted without it. A value “on a cluster” is a hybrid's on the slab, corrected to the named method on a cluster that is cut from it, and so isn't independent of that hybrid's."}, {"for": ["hydroxylated α-Al₂O₃(0001), with 15.3 bridging OH per nm²"], "about": "Plane-wave PAW DFT on slabs in VASP 6.6.1, with no zero-point terms. A learned potential proposed the structures, r²SCAN+rVV10 converged them, and any other method is a single point on those. This sort of step missed our check against measurements. Against 4 measured apparent activation energies, of silanes with silica's OH and of water with Al–CH₃, with zero-point terms added, r²SCAN+rVV10 was off by 0.27 eV on average (31% of their mean size), and too low in 2. On the same structures the error was 0.26 eV (30%) in HSE06-D3(BJ), 0.28 eV (33%) in rev-vdW-DF2, 0.48 eV (56%) in RPBE. Of 5 differences over 0.3 eV between those cases, r²SCAN+rVV10 had the right sign in 3, and was off by 0.45 eV (55%) on average. One reference was measured in supercritical CO₂, and one is our slope through two measured rates. No barrier of a metal precursor, or on a nitride, was checked. As a rough test of energies, one molecule's ligand exchanges in r²SCAN+rVV10 released this share of a whole cycle's measured heat, which includes the film's condensation: 72% for Al₂O₃. These checks, and any counts of repeated searches, are from calculations in our DFT code, another code. On our DFT code's structures for 81 cases, VASP's barriers and energies differed from that code's by a mean 0.016 eV in r²SCAN+rVV10 (1.4% of their mean size), by 0.009 eV or less in HSE06-D3(BJ) and RPBE (under 1%), and by 0.031 eV in rev-vdW-DF2 (3%). In the 38 quickest of 64 cases that were repeated whole, r²SCAN+rVV10's values differed by a median 0.013 eV (1%). But three of those searches ended with another path or site, and had values up to fourfold, or 1.5 eV, apart. RPBE has no dispersion term, so can put a state that dispersion binds, as it does a large adsorbed molecule, far too high. The methods' agreement is therefore also counted without it."}, {"for": ["α-cristobalite SiO₂(101) with 4.9 single silanols per nm²", "β-Si₃N₄(0001) with 6.0 NH₂ and 6.0 NH per nm²"], "about": "Plane-wave PAW DFT on slabs in VASP 6.6.1, with no zero-point terms. A learned potential proposed the structures, r²SCAN+rVV10 converged them, and any other method is a single point on those. This sort of step missed our check against measurements. Against 4 measured apparent activation energies, of silanes with silica's OH and of water with Al–CH₃, with zero-point terms added, r²SCAN+rVV10 was off by 0.27 eV on average (31% of their mean size), and too low in 2. On the same structures the error was 0.26 eV (30%) in HSE06-D3(BJ), 0.28 eV (33%) in rev-vdW-DF2, 0.48 eV (56%) in RPBE. Of 5 differences over 0.3 eV between those cases, r²SCAN+rVV10 had the right sign in 3, and was off by 0.45 eV (55%) on average. One reference was measured in supercritical CO₂, and one is our slope through two measured rates. No barrier of a metal precursor, or on a nitride, was checked. As a rough test of energies, one molecule's ligand exchanges in r²SCAN+rVV10 released this share of a whole cycle's measured heat, which includes the film's condensation: 72% for Al₂O₃. These checks, and any counts of repeated searches, are from calculations in our DFT code, another code. On our DFT code's structures for 81 cases, VASP's barriers and energies differed from that code's by a mean 0.016 eV in r²SCAN+rVV10 (1.4% of their mean size), by 0.009 eV or less in HSE06-D3(BJ) and RPBE (under 1%), and by 0.031 eV in rev-vdW-DF2 (3%). In the 38 quickest of 64 cases that were repeated whole, r²SCAN+rVV10's values differed by a median 0.013 eV (1%). But three of those searches ended with another path or site, and had values up to fourfold, or 1.5 eV, apart. RPBE has no dispersion term, so can put a state that dispersion binds, as it does a large adsorbed molecule, far too high. The methods' agreement is therefore also counted without it. A value “on a cluster” is a hybrid's on the slab, corrected to the named method on a cluster that is cut from it, and so isn't independent of that hybrid's."}], "members": [{"member": "Si(100)-(2×1), with one H on each dimer atom", "r²SCAN+rVV10": 1.0, "HSE06-D3(BJ)": 0.81, "rev-vdW-DF2": 0.88, "RPBE": 1.39}, {"member": "hydroxylated α-Al₂O₃(0001), with 15.3 bridging OH per nm²", "note": "Its own record lists a doubt.", "r²SCAN+rVV10": -0.29, "HSE06-D3(BJ)": -0.37, "rev-vdW-DF2": -0.25, "RPBE": 0.72}, {"member": "α-cristobalite SiO₂(101) with 4.9 single silanols per nm²", "r²SCAN+rVV10": -0.56, "HSE06-D3(BJ)": -0.61, "rev-vdW-DF2": -0.5, "RPBE": 0.09, "ωB97M-V on a cluster": -0.59}, {"member": "β-Si₃N₄(0001) with 6.0 NH₂ and 6.0 NH per nm²", "note": "Its own record lists a doubt.", "r²SCAN+rVV10": -0.06, "HSE06-D3(BJ)": -0.16, "rev-vdW-DF2": -0.03, "RPBE": 0.62, "ωB97M-V on a cluster": -0.1}], "agreement": {"margin": 0.03, "all methods but RPBE and ωB97M-V on a cluster": {"on_each_member's_sign": {"agree": 3, "disagree": 0, "too_close_to_tell": 1}, "on_each_pair's_order": {"agree": 6, "disagree": 0}}, "all methods": {"on_each_member's_sign": {"agree": 1, "disagree": 3}, "on_each_pair's_order": {"agree": 5, "disagree": 1}}, "HSE06-D3(BJ) against r²SCAN+rVV10": {"on_each_member's_sign": {"agree": 4, "disagree": 0}, "on_each_pair's_order": {"agree": 6, "disagree": 0}, "mean_difference": -0.105, "mean_absolute_difference_as_percent_of_the_mean_size": 22.0, "mean_absolute_difference_in_changes_between_members_as_percent_of_their_mean_size": 9.0}, "rev-vdW-DF2 against r²SCAN+rVV10": {"on_each_member's_sign": {"agree": 3, "disagree": 0, "too_close_to_tell": 1}, "on_each_pair's_order": {"agree": 6, "disagree": 0}, "mean_difference": 0.0025, "mean_absolute_difference_as_percent_of_the_mean_size": 13.1, "mean_absolute_difference_in_changes_between_members_as_percent_of_their_mean_size": 11.2}, "RPBE against r²SCAN+rVV10": {"on_each_member's_sign": {"agree": 1, "disagree": 3}, "on_each_pair's_order": {"agree": 5, "disagree": 1}, "mean_difference": 0.682, "mean_absolute_difference_as_percent_of_the_mean_size": 142.9, "mean_absolute_difference_in_changes_between_members_as_percent_of_their_mean_size": 38.5}, "ωB97M-V on a cluster against r²SCAN+rVV10": {"on_each_member's_sign": {"agree": 2, "disagree": 0}, "on_each_pair's_order": {"agree": 1, "disagree": 0}, "mean_difference": -0.035, "mean_absolute_difference_as_percent_of_the_mean_size": 11.3, "mean_absolute_difference_in_changes_between_members_as_percent_of_their_mean_size": 2.0}}}]}